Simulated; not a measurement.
{"formula": "C15H12N4O4S", "space_group": "P-1", "property": "spin–orbit splittings at the band edges", "method": {"name": "r²SCAN with spin–orbit coupling", "program": "dft", "known_error": "In our tests on 11 semiconductors with no atom heavier than tellurium, r²SCAN's split-off energies were typically 5% under the measured ones (in Carrier and Wei, arXiv:cond-mat/0403409), while its gaps are usually too narrow, and its spin splittings have had only one test against measurement (Sakano et al., arXiv:1205.3005)."}, "notes": ["The bands, and so the gap, were made self-consistent with spin–orbit coupling, with no atom moved.", "The crystal has an inversion, which with time reversal keeps every level twofold, so no band's spins are split.", "Coordinates of k are in the reciprocal axes of the conventional cell.", "The remaining notes are on the crystal's structure and ground state.", "In a crystal of molecules, the gap in r²SCAN+rVV10 was typically 35 to 45% narrower than by G₀W₀ in our tests."], "structure": {"cell": {"a": 6.829, "b": 9.736, "c": 11.735, "alpha": 102.75, "beta": 98.2, "gamma": 104.11}, "sites": [["C", "2i", 0.015, 0.23, 0.2095], ["C", "2i", 0.0237, 0.2735, 0.1063], ["C", "2i", 0.1734, 0.4474, 0.6992], ["C", "2i", 0.1925, 0.9474, 0.9665], ["C", "2i", 0.197, 0.4448, 0.819], ["C", "2i", 0.2195, 0.899, 0.3697], ["C", "2i", 0.2731, 0.8872, 0.4846], ["C", "2i", 0.2843, 0.5659, 0.6662], ["C", "2i", 0.302, 0.8279, 0.2803], ["C", "2i", 0.333, 0.5633, 0.9046], ["C", "2i", 0.4226, 0.1922, 0.0258], ["C", "2i", 0.4218, 0.6883, 0.7525], ["C", "2i", 0.4349, 0.7473, 0.309], ["C", "2i", 0.4461, 0.6864, 0.8743], ["C", "2i", 0.48, 0.7402, 0.426], ["H", "2i", 0.1149, 0.3793, 0.102], ["H", "2i", 0.0686, 0.3554, 0.6301], ["H", "2i", 0.1173, 0.9645, 0.3513], ["H", "2i", 0.112, 0.3506, 0.8441], ["H", "2i", 0.215, 0.9412, 0.558], ["H", "2i", 0.2614, 0.8331, 0.1889], ["H", "2i", 0.2668, 0.5644, 0.5726], ["H", "2i", 0.3409, 0.065, 0.1402], ["H", "2i", 0.3551, 0.5659, 0.9984], ["H", "2i", 0.4178, 0.3212, 0.5463], ["H", "2i", 0.4663, 0.8033, 0.6277], ["H", "2i", 0.5029, 0.6913, 0.2419], ["O", "2i", 0.0862, 0.2508, 0.4074], ["O", "2i", 0.2364, 0.434, 0.3418], ["O", "2i", 0.4015, 0.1968, 0.9209], ["O", "2i", 0.4732, 0.1964, 0.2786], ["N", "2i", 0.0937, 0.8274, 0.9934], ["N", "2i", 0.1194, 0.3102, 0.3258], ["N", "2i", 0.32, 0.0652, 0.0519], ["N", "2i", 0.4006, 0.8092, 0.5116], ["S", "2i", 0.148, 0.9458, 0.8168]], "relaxed_in": "r²SCAN+rVV10", "starting_structure": "a measured one from the Crystallography Open Database"}, "values": {"r²SCAN_gap_without_the_coupling_eV": 2.11, "r²SCAN_gap_with_the_coupling_eV": 2.11, "valence_top_at": "near k = (−0.42, 0.58, 0.38)", "conduction_bottom_at": "near k = (0.25, 0, 0)", "valence_spin_splitting_meV": 0, "valence_spin_splitting_coefficient_α_eV_Å": 0, "conduction_spin_splitting_meV": 0, "conduction_spin_splitting_coefficient_α_eV_Å": 0}, "ground_state": {"method": "r²SCAN+rVV10", "program": "dft", "energy_above_hull_meV_per_atom": 317, "magnetic_order": "none"}, "notes_on_the_results": {"notes": ["Without the coupling, neither edge is a threefold level that lies clear of the other bands, so no split-off energy is given.", "The remaining notes are on the crystal's structure and ground state.", "Its volume ends 5% smaller than in the measured structure from which it began. The calculation leaves out thermal and zero-point expansion."]}, "run_times": {"this_property": ["r²SCAN single point, 2 runs (72 atoms): 11 s (18 k-points) and 60 s (72 k-points) on 16 vCPUs.", "r²SCAN single point with band energies, 2 runs (72 atoms, 18 k-points): 20 s (bands at 46 k-points) and 26 s (bands at 87 k-points) on 16 vCPUs (AMD EPYC).", "r²SCAN+SOC single point with band energies (72 atoms, 18 k-points, with a search for the band edges over many further k-points): 83 s on 16 vCPUs (Intel Xeon).", "Together these used 53 vCPU-minutes."]}}